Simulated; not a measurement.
{"formula": "Rb2Cd2TeO6", "space_group": "C2/m", "property": "electric field gradients and quadrupole couplings", "method": {"name": "r²SCAN", "program": "dft", "known_error": "In our tests on 74 crystals, 83 quadrupole couplings of various elements lay typically 10% from the measured ones, and within 25% four times in five, though small ones can be far off."}, "notes": ["The gradients are for atoms at rest. Vzz is the tensor's principal value of largest size. A coupling is the size of eQVzz/h, for the isotope's tabulated quadrupole moment Q (Stone, IAEA, INDC(NDS)-0833, 2021). A site's number counts its element's sites in the structure's order.", "Spin–orbit coupling is left out, which can move the gradients at and beside Te. In our tests it moved some heavy elements' by next to nothing, and Bi's in Bi₂Se₃ by over half.", "The remaining notes are on the crystal's structure and ground state.", "The gap of an oxide of Zn, Cd, In or tetravalent Sn in r²SCAN is often half the real one."], "structure": {"cell": {"a": 5.799, "b": 9.786, "c": 6.847, "beta": 108.79}, "sites": [["Rb", "4g", 0, 0.1765, 0], ["Cd", "4h", 0, 0.3356, 0.5], ["Te", "2c", 0, 0, 0.5], ["O", "4i", 0.2179, 0, 0.3331], ["O", "8j", 0.2026, 0.1435, 0.6705]], "relaxed_in": "r²SCAN", "starting_structure": "a calculated one from the Alexandria database"}, "values": {"sites": {"Rb": {"Vzz_1e21_V_per_m2": -10.6, "asymmetry": 0.37, "Vzz_axis": "at 42° to its shortest bond (to O)", "isotope": "87Rb", "quadrupole_coupling_size_MHz": 34.1, "highest_NQR_line_MHz": 17.5}, "Cd": {"Vzz_1e21_V_per_m2": 8.98, "asymmetry": 0.18}, "Te": {"Vzz_1e21_V_per_m2": 2.3, "asymmetry": 0.66}, "O1": {"Vzz_1e21_V_per_m2": 9.91, "asymmetry": 0.08, "isotope": "17O", "quadrupole_coupling_size_MHz": 6.14, "highest_NQR_line_MHz": 1.84}, "O2": {"Vzz_1e21_V_per_m2": 10.2, "asymmetry": 0.15, "isotope": "17O", "quadrupole_coupling_size_MHz": 6.29, "highest_NQR_line_MHz": 1.88}}}, "ground_state": {"method": "r²SCAN", "program": "dft", "energy_above_hull_meV_per_atom": 0, "magnetic_order": "none"}, "run_times": {"this_property": ["r²SCAN single point with electric field gradients (11 atoms, 245 k-points): 11 s on 4 vCPUs (AMD EPYC)."]}}